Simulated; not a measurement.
{"formula": "Ca2Al2O5", "space_group": "Ima2", "property": "lattice thermal conductivity", "of": {"temperature_K": 300}, "method": {"name": "the phonons' Boltzmann equation with three-phonon, four-phonon and isotope scattering, and wave-like tunnelling between branches, on forces from r²SCAN", "program": "The DFT code, phono3py 4.13 and FourPhonon 1.3, with our own scripts for the force constants", "known_error": "In our test of r²SCAN near 300 K on 44 crystals that are bonded in three dimensions, it lay typically 13% above single crystals' measured values and 50% above polycrystals', and one in ten was off by a factor of 2."}, "notes": ["The conductivity is a mean over directions, for the perfect lattice as it is at 0 K, whether or not that survives to this temperature.", "The force constants were fitted to the forces in 78 randomly displaced supercells, with Born charges found by perturbation theory with r²SCAN.", "The strongest bonds set the cubic forces' share, which says little of a loosely held atom.", "The carriers' medians are weighted by the heat that each mode carries, and that of the free path needn't be the product of the other two. These medians follow whichever modes still carry the heat, so more scattering can raise them.", "Branches are counted from the lowest at each wavevector.", "The phonons' mesh has 378 wavevectors, and a listed mode's share of the heat is that of all its equivalent wavevectors together. The modes nearest Γ also stand for the longer waves that the mesh misses, so their shares, and those of the lowest frequencies, depend on the mesh.", "Tunnelling between branches is in the conductivity, and is left out of the shares of the heat and of the medians. Tunnelling isn't calculated again for any figure in grains, with one isotope or without four-phonon scattering.", "The grains' walls are taken to scatter every phonon.", "Wavevectors q are in the reciprocal axes of the conventional cell.", "The remaining notes are on the crystal's structure and ground state.", "The measured crystal that matches it was made under high pressure, and may be only metastable at normal pressure.", "The gap in r²SCAN is typically 20 to 30% too narrow, by our tests."], "structure": {"cell": {"a": 14.376, "b": 5.403, "c": 5.227}, "sites": [["Ca", "8c", 0.1073, 0.0245, 0], ["Al", "4a", 0, 0, 0.4937], ["Al", "4b", 0.25, 0.5745, 0.043], ["O", "4b", 0.25, 0.6364, 0.3795], ["O", "8c", 0.0103, 0.7477, 0.2448], ["O", "8c", 0.1412, 0.0561, 0.4794]], "relaxed_in": "r²SCAN", "starting_structure": "a measured one from the Crystallography Open Database"}, "values": {"conductivity_W_per_m_K": 5.5, "conductivity_by_axis_W_per_m_K": {"a": 4.7, "b": 5.6, "c": 6.3}, "isotopically_pure_conductivity_W_per_m_K": 5.5, "conductivity_in_100_nm_grains_W_per_m_K": 4.0, "lattice_thermal_diffusivity_mm2_per_s": 2.1, "isochoric_heat_capacity_MJ_per_m3_K": 2.67, "heat_carriers": {"median_free_path_nm": 32, "median_speed_km_per_s": 4.6, "median_lifetime_ps": 5.8, "percent_of_heat_capacity_that_carries_half_the_heat": 0.41}, "frequency_below_which_heat_is_carried_cm-1": {"50%": 84, "90%": 454}, "percent_of_heat_by_frequency_cm-1": {"0 to 100": 64, "100 to 200": 15, "200 to 300": 5, "300 to 400": 4, "400 to 500": 5, "500 to 600": 4, "over 600": 3}, "percent_of_heat_by_branch": {"1": 22, "2": 31, "3": 22, "4": 1, "5": 1, "6": 1, "7 to 54": 23}, "modes_that_carry_the_most_heat": [{"branch": 2, "at": "q = (0, 0, 1/9)", "equivalent_wavevectors": 2, "frequency_cm-1": 38, "speed_km_per_s": 5.2, "lifetime_ps": 57, "percent_of_heat": 5.6}, {"branch": 1, "at": "q = (1/3, 0, 0)", "equivalent_wavevectors": 2, "frequency_cm-1": 41, "speed_km_per_s": 5.1, "lifetime_ps": 41, "percent_of_heat": 4.5}, {"branch": 2, "at": "q = (1/3, 1/7, 1/9)", "equivalent_wavevectors": 8, "frequency_cm-1": 73, "speed_km_per_s": 5.1, "lifetime_ps": 12, "percent_of_heat": 4.0}, {"branch": 3, "at": "q = (0, 1/7, 0)", "equivalent_wavevectors": 2, "frequency_cm-1": 75, "speed_km_per_s": 8.0, "lifetime_ps": 12, "percent_of_heat": 3.8}, {"branch": 3, "at": "q = (0, 1/7, 1/9)", "equivalent_wavevectors": 4, "frequency_cm-1": 92, "speed_km_per_s": 7.7, "lifetime_ps": 8.4, "percent_of_heat": 3.8}, {"branch": 1, "at": "q = (0, 0, 1/9)", "equivalent_wavevectors": 2, "frequency_cm-1": 32, "speed_km_per_s": 4.5, "lifetime_ps": 44, "percent_of_heat": 3.2}, {"branch": 1, "at": "q = (0, 1/7, 1/9)", "equivalent_wavevectors": 4, "frequency_cm-1": 60, "speed_km_per_s": 5.0, "lifetime_ps": 17, "percent_of_heat": 3.2}, {"branch": 3, "at": "q = (0, 0, 1/9)", "equivalent_wavevectors": 2, "frequency_cm-1": 63, "speed_km_per_s": 8.5, "lifetime_ps": 12, "percent_of_heat": 3.1}], "heat_capacity_weighted_anharmonic_linewidth_percent_of_frequency": 3.3, "cubic_forces_at_classical_thermal_displacements_percent_of_harmonic": 14, "four_phonon_percent_of_heat_carrying_phonons_scattering": 10, "tunnelling_percent_of_conductivity": 16}, "ground_state": {"method": "r²SCAN", "program": "dft", "energy_above_hull_meV_per_atom": 0, "magnetic_order": "none"}, "notes_on_the_results": {"notes": ["The conductivity would be 10% higher without four-phonon scattering, and unchanged in the relaxation-time approximation.", "Our own correction for the longest sound waves, which phono3py's mesh samples poorly, gives 17% of the conductivity.", "A separate calculation of its harmonic spectrum, by frozen waves, found no imaginary mode at its own wavevectors."]}, "run_times": {"this_property": ["Drawing of randomly displaced supercells: 1 s on 4 vCPUs (AMD EPYC).", "r²SCAN single point, 68 runs: from 7 s (54 atoms, 12 k-points) to 42 s (90 atoms, 4 k-points) on 16 vCPUs, summing to 20 min.", "r²SCAN single point, 14 runs: from 10 s (54 atoms, 4 k-points) to 32 s (72 atoms, 4 k-points) on 4 vCPUs, summing to 4.4 min.", "r²SCAN DFPT permittivity and Born charges with their ground state (18 atoms, 72 k-points, 288-point k-mesh for the field's response in a reduced basis): 1.8 min on 16 vCPUs (AMD EPYC).", "phono3py and FourPhonon, phonon Boltzmann transport with three-phonon scattering and randomly sampled four-phonon processes, after a fit of force constants to given forces (18 atoms, 378 three-phonon q-points): 6.0 min on 16 vCPUs (Intel Xeon).", "Together these used 7.7 vCPU-hours."]}}